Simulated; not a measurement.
{"formula": "Fe2Co", "space_group": "Cmmm", "property": "optical response and colour of a metal", "method": {"name": "r²SCAN", "program": "dft", "known_error": "In our tests on 21 metals, its reflectance near 633 nm missed the measured one by 4 percentage points in the median, but by 19 to 28 in copper, TiN and AuAl₂, and in an earlier test by 38 in VN."}, "notes": ["The spectrum is that of independent particles, without local fields or spin–orbit coupling. The free electrons' damping isn't calculated, but taken as 0.1 eV. The transitions between bands are smeared by 0.1 eV, and their lifetimes, which would smooth peaks and dips, are left out.", "A reflectance is a flat surface's at normal incidence, and the colour is that of its mirror reflection in daylight. They and ε are means over polarisations. The film is free-standing and has that mean ε, and the sunlight is AM1.5G. The sphere is far smaller than the wavelength, and a value for a range is a mean over photon energy. The dip is the lowest clear local minimum from 390 to 750 nm, and its place is only rough.", "These are the figures of the magnetic order that is given, and can change much with that order. The plasma energy and colour can be far off if the moments are false.", "The lowest plasmon is taken as the first energy at which ε₁ rises through zero with an ε₂ under 2, or under 5 if that zero is sharp. The strongest peak of energy loss can lie far higher.", "The remaining notes are on the crystal's structure and ground state.", "r²SCAN puts the magnetic metals Cr, Fe and Co too low in energy beside many of their compounds, so one that has been made can seem unstable, most of all where that element is among its competing phases.", "r²SCAN can give a metal moments that are too large, or that the real one lacks, and can choose the wrong order."], "caution": "The crystal's structure or ground state is in some doubt; see the notes after the results.", "values": {"unscreened_plasma_energy_of_free_electrons_eV": 6.6, "least_unscreened_plasma_energy_over_polarisations_eV": 6.51, "polarisation_of_plasmon_and_onset": "none, as they are those of the mean ε", "lowest_plasmon_eV": 7.01, "interband_onset_eV": null, "reflectance_percent": {"450 nm": 52, "550 nm": 54, "633 nm": 56, "650 nm": 57}, "permittivity_at_633_nm": {"ε1": -2.9, "ε2": 19}, "dip_in_reflectance": {"wavelength_nm": 410, "reflectance_percent": 51}, "interband_ε2": {"0.5 eV": 28, "0.75 eV": 30, "1 eV": 25, "1.25 eV": 21, "1.5 eV": 19, "2 eV": 18, "3 eV": 16, "5 eV": 5.3}, "plasmonic_quality_−ε1/ε2_at_633_nm": 0.15, "colour_CIELAB": {"L*": 79, "a*": 0, "b*": 2, "C*": 2}, "sunlight_absorbed_by_an_opaque_piece_percent": 36, "daylight_through_a_10_nm_film_percent": 24, "width_of_hyperbolic_range_eV": 0.0, "absorption_of_a_small_sphere_in_water_um2_per_um3": {"400 to 700 nm": 15, "700 to 1350 nm": 5.6}, "mean_interband_ε2_from_800_to_2500_nm": 25}, "structure": {"cell": {"a": 4.015, "b": 8.528, "c": 4.013}, "sites": [["Fe", "2a", 0, 0, 0], ["Fe", "2c", 0.5, 0, 0.5], ["Fe", "4i", 0, 0.3308, 0], ["Co", "4j", 0, 0.167, 0.5]], "relaxed_in": "r²SCAN", "starting_structure": "a calculated one from the Alexandria database"}, "ground_state": {"method": "r²SCAN", "program": "dft", "energy_above_hull_meV_per_atom": 39, "magnetic_order": "ferromagnetic"}, "notes_on_the_results": {"notes": ["The free electrons' plasma energy is 6.60 eV (6.7 along a, 6.6 along b and 6.5 along c). With the transitions between bands, the lowest plasmon lies at 7.01 eV, where the mean ε₁ rises through zero and ε₂, with the free electrons' part, is 2.4. With such a loss a zero counts only if its width is under a fifth of its energy, and this one's width is 1.17 eV. By axis, the lowest plasmons are: 7.01 eV (a zero at 2.58 eV is too damped) along a, 7.02 eV along b and 7.00 eV (a zero at 2.79 eV is too damped) along c.", "Up to 8 eV, the mean ε₂ of the transitions between bands has a local peak of 6.4 at 7.6 eV. It is already over 1 at 0.3 eV, the lowest energy that is looked at, so no onset is given. A clear window, in which it stays under 1 just above the plasmon, is looked for only where the plasmon lies under 5 eV.", "The absorption of a small sphere of it in water has no strong, clear peak between 0.5 and 5 eV, but rises to 88 μm² per μm³ by 5 eV. The sphere's plasmon needs ε₁ near −3.5 and a small ε₂.", "From 2.80 eV to 3.10 eV, ε₁ is negative for one polarisation and positive for another, and that is the widest of several such stretches. But to count as hyperbolic it has to be larger in size than ε₂ in both, and no such range is 0.05 eV wide. Within that stretch it comes nearest at 2.92 eV, where ε is −1.2 + 17i along a, −2.2 + 15i along b and 0.50 + 16i along c.", "The remaining notes are on the crystal's structure and ground state.", "Another structure of this formula, one from Alexandria in space group Cmmm too but with its atoms arranged differently, lies 37 meV per atom below the crystal."]}, "run_times": {"this_property": ["r²SCAN single point with independent-particle optics (6 atoms, 1,152 k-points, 54 empty bands, spin-polarised): 89 min on 4 vCPUs (AMD EPYC)."]}}